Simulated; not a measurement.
{"material": "amorphous SiO₂/largely crystalline HfO₂ with an oxide layer of 75% Y and 25% Ta", "family": "dipole layers between amorphous silica and largely crystalline hafnia", "design": {"dopant": "Y", "codopant": "Ta", "share": 25}, "added_cations_1e14_per_cm2": {"Ta": 1.81, "Y": 5.44}, "method": "Learned potentials made this structure. NEP89 quenched the two films, and PET-MAD relaxed them, and then, with every mass set to 25 u, melted the middle of the stack at 5000 K, held it at 3200 K for 4.5 ps, cooled it to 1400 K in 9 ps and then to 100 K, and relaxed it. r²SCAN at 500 eV (PAW, Γ point, dipole correction) then relaxed it for up to 12 steps, towards 0.12 eV/Å. Atoms tagged 0 stayed where the potentials put them, and those tagged 2 moved as one body. The undoped stacks' and crystalline oxides' values were calculated beforehand in the DFT code, with the same PAW files. A threshold shift is the vacuum step of a blank, which is the same stack with a layer of HfO₂, less this stack's.", "check_against_measurements": "This method missed its check: for six elements, differences between mean shifts were 0.32 V off, where 0.25 was allowed and predicting no change gives 0.44. That supports a large change's direction, and not its size. The other quantities are unchecked. Measured with Y alone, in other stacks: −0.14 V for 0.1 nm of its oxide, and −0.22 V for 0.7 nm (Zheng et al., IEEE Transactions on Electron Devices, 2022).", "limits": "There is no silicon channel, gate metal or fixed charge, and the layer was put at the interface by hand. The potentials have no explicit long-range electrostatics. PET-MAD's energies favour large dipoles more than r²SCAN's do, so it probably exaggerates differences between layers. The slab's free faces can set its gap. The melt's height is fixed by an assumed volume for each oxide, which the added thickness mostly repeats.", "note": "This is one small glass. Its step scatters from glass to glass by 0.6 to 1.2 V, depending on the layer, so only the mean of many is a prediction. A state's shares are as the DFT code divides it among the atoms, and another division would give other shares.", "zero_of_the_shifts": "The blank only adds HfO₂ to HfO₂, which should shift nothing, yet its vacuum step lies 0.26 ± 0.05 V from that of the stack with no layer, for an unknown cause. So the zero of these shifts is unsure by about that much, and those from the blank were mostly more negative than the measured ones. This layer's mean shift is negative from the blank and positive from the stack with no layer, so the calculation doesn't show which way it moves a threshold.", "threshold_shift_of_all_cells_V": {"mean": -0.205, "standard_error": 0.072, "cells": 128, "mean_from_the_stack_with_no_layer": 0.06}, "r2SCAN": {"vacuum_step_hafnia_less_silica_eV": -2.279, "slab_gap_eV": 3.213, "highest_filled_state_shares": {"O": 0.95, "Si": 0.04, "Hf": 0.0, "Y": 0.01, "Ta": 0.0}, "lowest_empty_state_shares": {"O": 0.39, "Si": 0.0, "Hf": 0.61, "Y": 0.0, "Ta": 0.0}, "threshold_shift_V": 1.133, "largest_force_left_eV_per_angstrom": 0.067, "dopants": {"Ta": {"effective_coordination_number": 4.96, "oxygen_bond_angstrom": 1.931, "share_of_its_oxygens_on_Si": 0.45, "share_of_its_oxygens_on_Hf": 0.18}, "Y": {"effective_coordination_number": 5.59, "oxygen_bond_angstrom": 2.28, "share_of_its_oxygens_on_Si": 0.3, "share_of_its_oxygens_on_Hf": 0.52}}, "Si_O_Si_bridges": 43, "oxygens_on_one_Si": 10, "O_O_bonds": 0}, "structure_from_the_learned_potentials": {"cell_angstrom": [10.5, 10.5, 29.0], "elements": "O O O O O O O O O Si O O Si Si O Si Si Si O O O O O O O Si O O O O O Si O O O O O O O O O O Si Si Si O Si O O O Si O O O Si Si O O Si Si Si O Si O Si Si O O Si O Si Si O Hf O O Hf Hf Hf O O Hf Hf O O O O Hf O O O O Hf Hf Hf Hf Hf O O O O Hf Hf O O O Hf O Hf O O O Hf Hf O O Hf O O Hf O Hf O O O Hf Hf O O O O O O Hf O O O O O O O O O O Y Ta Y Ta O O O O Y O Y Y O O Y O O O O O O O", "tags": "0110111011010100010100100010011100100001110011011111110100010000010011112111221212211112112211111122211222221222112122222212122111112212221211111111111111111111111111", "positions_angstrom": [[2.528, 2.356, 7.654], [2.86, 8.05, 10.67], [10.098, 9.996, 10.802], [9.384, 2.866, 5.382], [3.072, 2.146, 12.298], [9.007, 5.181, 14.318], [10.324, 6.225, 12.112], [5.701, 1.542, 8.04], [4.692, 2.482, 10.397], [2.708, 6.872, 9.592], [9.777, 0.232, 5.651], [1.499, 5.957, 10.183], [1.121, 2.605, 8.428], [9.969, 0.275, 12.235], [4.651, 5.591, 5.112], [5.046, 5.304, 8.266], [5.757, 1.38, 6.427], [9.32, 9.182, 9.647], [10.267, 6.33, 7.467], [8.562, 3.416, 12.156], [6.161, 8.542, 7.769], [0.676, 4.146, 8.272], [3.809, 9.355, 12.654], [8.3, 8.687, 6.1], [2.06, 7.514, 8.252], [2.782, 2.344, 6.036], [2.784, 0.158, 10.643], [6.246, 7.569, 5.326], [6.214, 5.723, 7.234], [6.553, 7.065, 10.246], [9.954, 7.715, 9.886], [10.441, 6.305, 10.514], [2.756, 3.814, 5.348], [6.211, 10.37, 5.952], [7.299, 2.128, 10.048], [10.495, 1.789, 7.587], [9.468, 9.701, 8.106], [2.093, 6.323, 5.943], [4.251, 1.66, 5.814], [5.087, 9.314, 10.152], [1.408, 2.263, 9.969], [7.713, 9.277, 9.855], [6.706, 8.83, 6.272], [8.045, 3.649, 5.968], [3.691, 9.384, 11.004], [6.331, 2.234, 12.532], [3.29, 5.213, 5.93], [5.199, 7.166, 12.496], [10.337, 5.476, 16.53], [4.225, 6.279, 9.338], [2.037, 1.478, 11.248], [5.848, 4.091, 8.936], [8.454, 0.828, 12.169], [7.814, 6.78, 12.666], [1.117, 7.121, 6.981], [7.716, 2.184, 11.628], [1.428, 1.684, 5.387], [7.371, 4.934, 5.14], [9.78, 4.975, 8.233], [9.294, 6.461, 13.325], [6.162, 5.963, 5.629], [6.855, 2.518, 5.991], [9.676, 9.382, 6.535], [8.59, 4.231, 7.408], [10.389, 1.69, 5.955], [6.341, 8.521, 9.457], [3.717, 4.89, 7.461], [0.492, 8.458, 6.29], [4.316, 8.039, 13.516], [9.424, 5.26, 9.776], [5.889, 2.522, 9.329], [6.446, 6.431, 11.772], [3.464, 9.171, 23.888], [3.633, 4.433, 18.436], [10.431, 0.296, 20.191], [5.179, 5.771, 18.184], [1.715, 2.77, 23.458], [1.716, 8.019, 23.456], [10.267, 4.512, 18.4], [6.967, 6.73, 23.824], [3.537, 3.977, 16.527], [3.464, 5.355, 22.357], [5.215, 8.018, 23.456], [6.453, 0.76, 15.638], [8.97, 2.521, 14.941], [4.866, 3.482, 14.168], [6.913, 5.57, 20.183], [10.468, 0.105, 22.357], [1.764, 5.269, 18.43], [9.047, 0.702, 17.885], [10.463, 3.921, 23.881], [5.214, 9.485, 22.068], [1.7, 1.644, 19.815], [5.068, 1.464, 19.612], [5.24, 7.183, 19.712], [0.025, 9.816, 18.243], [6.886, 4.597, 18.12], [6.896, 8.209, 20.061], [10.466, 6.731, 23.824], [3.466, 1.481, 23.83], [1.716, 4.234, 22.066], [5.713, 9.483, 16.316], [3.264, 9.489, 18.241], [8.717, 9.489, 22.064], [1.717, 1.508, 21.876], [8.718, 6.76, 21.87], [8.715, 2.768, 23.451], [10.466, 9.172, 23.882], [8.816, 1.652, 19.64], [6.962, 3.919, 23.877], [5.212, 1.506, 21.87], [6.966, 1.479, 23.821], [8.429, 7.03, 19.852], [1.855, 6.803, 19.78], [5.215, 6.757, 21.873], [6.962, 0.891, 20.072], [5.213, 2.769, 23.451], [8.714, 4.238, 22.063], [8.721, 1.509, 21.868], [10.464, 5.354, 22.356], [1.718, 6.756, 21.873], [6.965, 0.103, 22.355], [9.351, 8.267, 18.608], [3.465, 3.922, 23.884], [0.756, 1.245, 12.202], [6.964, 5.354, 22.356], [3.465, 0.104, 22.362], [10.397, 5.888, 20.131], [4.731, 0.592, 17.806], [5.087, 8.48, 17.992], [3.534, 5.614, 20.236], [3.466, 0.286, 20.199], [1.718, 9.483, 22.064], [8.716, 8.021, 23.452], [8.402, 3.422, 18.813], [3.465, 6.729, 23.828], [10.465, 1.48, 23.828], [5.213, 4.236, 22.062], [3.464, 8.113, 19.907], [6.966, 9.17, 23.881], [3.296, 2.811, 19.599], [1.73, 0.494, 18.2], [0.224, 3.073, 17.032], [1.266, 3.928, 14.382], [5.184, 2.48, 16.188], [10.262, 3.874, 15.386], [7.289, 3.835, 13.858], [4.582, 3.314, 12.163], [6.786, 4.018, 16.235], [7.593, 8.907, 16.213], [0.176, 2.914, 19.742], [3.018, 9.384, 16.26], [1.382, 8.904, 14.723], [10.13, 10.1, 13.71], [9.15, 7.414, 16.454], [8.679, 0.363, 15.521], [1.48, 8.322, 18.496], [5.498, 3.115, 18.477], [3.125, 4.968, 14.435], [2.988, 7.277, 14.116], [10.018, 7.483, 14.36], [5.271, 8.49, 14.714], [8.45, 5.922, 18.083], [6.164, 4.846, 11.953], [3.498, 4.786, 12.33], [10.408, 9.349, 16.292]]}, "structure_after_r2SCAN": {"cell_angstrom": [10.5, 10.5, 29.0], "elements": "O O O O O O O O O Si O O Si Si O Si Si Si O O O O O O O Si O O O O O Si O O O O O O O O O O Si Si Si O Si O O O Si O O O Si Si O O Si Si Si O Si O Si Si O O Si O Si Si O Hf O O Hf Hf Hf O O Hf Hf O O O O Hf O O O O Hf Hf Hf Hf Hf O O O O Hf Hf O O O Hf O Hf O O O Hf Hf O O Hf O O Hf O Hf O O O Hf Hf O O O O O O Hf O O O O O O O O O O Y Ta Y Ta O O O O Y O Y Y O O Y O O O O O O O", "tags": "0110111011010100010100100010011100100001110011011111110100010000010011112111221212211112112211111122211222221222112122222212122111112212221211111111111111111111111111", "positions_angstrom": [[2.528, 2.356, 7.654], [2.867, 8.089, 10.636], [9.986, 10.1, 10.776], [9.384, 2.866, 5.382], [3.009, 2.169, 12.265], [8.793, 5.355, 14.23], [10.21, 6.313, 12.102], [5.701, 1.542, 8.04], [4.619, 2.504, 10.328], [2.688, 6.874, 9.598], [9.777, 0.232, 5.651], [1.448, 6.014, 10.21], [1.121, 2.605, 8.428], [9.856, 0.39, 12.185], [4.651, 5.591, 5.112], [5.046, 5.304, 8.266], [5.757, 1.38, 6.427], [9.258, 9.224, 9.635], [10.267, 6.33, 7.467], [8.426, 3.59, 12.119], [6.161, 8.542, 7.769], [0.676, 4.146, 8.272], [3.777, 9.532, 12.529], [8.3, 8.687, 6.1], [2.06, 7.514, 8.252], [2.782, 2.344, 6.036], [2.665, 0.206, 10.532], [6.246, 7.569, 5.326], [6.214, 5.723, 7.234], [6.41, 7.175, 10.23], [9.898, 7.771, 9.902], [10.386, 6.354, 10.503], [2.756, 3.814, 5.348], [6.211, 10.37, 5.952], [7.256, 2.161, 10.037], [10.495, 1.789, 7.587], [9.468, 9.701, 8.106], [2.093, 6.323, 5.943], [4.251, 1.66, 5.814], [5.026, 9.449, 10.053], [1.34, 2.33, 9.985], [7.657, 9.345, 9.846], [6.706, 8.83, 6.272], [8.045, 3.649, 5.968], [3.631, 9.476, 10.894], [6.215, 2.377, 12.482], [3.29, 5.213, 5.93], [5.056, 7.248, 12.55], [9.974, 5.739, 16.418], [4.189, 6.245, 9.354], [1.969, 1.505, 11.22], [5.856, 4.106, 8.938], [8.364, 0.997, 12.187], [7.667, 6.956, 12.58], [1.117, 7.121, 6.981], [7.622, 2.33, 11.61], [1.428, 1.684, 5.387], [7.371, 4.934, 5.14], [9.78, 4.975, 8.233], [9.127, 6.616, 13.245], [6.162, 5.963, 5.629], [6.855, 2.518, 5.991], [9.676, 9.382, 6.535], [8.59, 4.231, 7.408], [10.389, 1.69, 5.955], [6.284, 8.613, 9.426], [3.717, 4.89, 7.461], [0.492, 8.458, 6.29], [4.143, 8.229, 13.446], [9.398, 5.292, 9.763], [5.858, 2.536, 9.302], [6.286, 6.561, 11.741], [3.061, 9.597, 23.702], [3.26, 4.817, 18.22], [10.046, 0.676, 20.014], [4.805, 6.153, 17.98], [1.312, 3.196, 23.272], [1.313, 8.446, 23.27], [9.897, 4.86, 18.286], [6.564, 7.156, 23.639], [3.238, 4.327, 16.327], [3.061, 5.782, 22.172], [4.812, 8.445, 23.271], [6.165, 1.077, 15.496], [8.761, 2.754, 14.901], [4.652, 3.678, 14.033], [6.509, 5.954, 20.007], [10.066, 0.532, 22.171], [1.396, 5.647, 18.269], [8.683, 1.051, 17.7], [10.06, 4.347, 23.696], [4.811, 9.912, 21.882], [1.304, 2.033, 19.615], [4.674, 1.859, 19.44], [4.856, 7.556, 19.528], [-0.343, 10.18, 18.078], [6.513, 4.974, 17.931], [6.514, 8.585, 19.878], [10.063, 7.158, 23.638], [3.064, 1.907, 23.644], [1.313, 4.661, 21.88], [5.438, 9.817, 16.208], [2.897, 9.855, 18.085], [8.314, 9.916, 21.878], [1.314, 1.934, 21.69], [8.316, 7.187, 21.684], [8.312, 3.194, 23.265], [10.063, 9.599, 23.696], [8.426, 2.014, 19.442], [6.559, 4.345, 23.692], [4.809, 1.933, 21.684], [6.563, 1.906, 23.635], [8.034, 7.407, 19.674], [1.477, 7.18, 19.598], [4.812, 7.184, 21.687], [6.567, 1.281, 19.9], [4.81, 3.195, 23.266], [8.312, 4.664, 21.877], [8.318, 1.936, 21.682], [10.062, 5.781, 22.17], [1.315, 7.183, 21.687], [6.562, 0.529, 22.17], [9.012, 8.627, 18.479], [3.062, 4.348, 23.698], [0.708, 1.267, 12.198], [6.561, 5.781, 22.17], [3.062, 0.53, 22.176], [10.012, 6.26, 19.968], [4.38, 0.964, 17.646], [4.738, 8.873, 17.87], [3.164, 6.004, 20.051], [3.065, 0.692, 20.028], [1.315, 9.91, 21.878], [8.314, 8.448, 23.267], [8.024, 3.784, 18.622], [3.062, 7.156, 23.642], [10.063, 1.906, 23.642], [4.81, 4.662, 21.876], [3.082, 8.496, 19.74], [6.563, 9.597, 23.695], [2.893, 3.194, 19.373], [1.362, 0.849, 18.024], [0.025, 3.391, 16.996], [1.049, 4.162, 14.293], [4.863, 2.772, 16.063], [10.053, 4.106, 15.31], [7.077, 4.021, 13.79], [4.448, 3.406, 12.044], [6.46, 4.334, 16.078], [7.297, 9.211, 16.1], [-0.241, 3.284, 19.642], [2.685, 9.691, 16.112], [1.13, 9.115, 14.64], [9.936, 10.231, 13.658], [8.85, 7.724, 16.322], [8.389, 0.607, 15.314], [1.115, 8.684, 18.318], [5.133, 3.501, 18.333], [2.914, 5.193, 14.171], [2.769, 7.497, 13.971], [9.805, 7.668, 14.275], [5.011, 8.708, 14.69], [8.066, 6.298, 17.916], [6.009, 4.977, 11.891], [3.314, 4.851, 12.089], [10.079, 9.645, 16.155]]}, "run_times": ["melt and quench of 2 cells with the learned potential PET-MAD, 64 runs (166 atoms): 3,038 to 5,411 s each on 4 vCPUs (AMD EPYC).", "r²SCAN relaxation, 128 runs (166 atoms): 117 to 782 s each on 16 vCPUs (AMD EPYC, Intel Xeon).", "HSE06 single point, 4 runs (166 atoms): 373 to 841 s each on 16 vCPUs (AMD EPYC, Intel Xeon)."]}